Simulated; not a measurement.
{"formula": "Cs2KCmI6", "space_group": "Fm-3m", "property": "refractive index and optical absorption", "method": {"name": "r²SCAN+rVV10 by independent particles, moved to HSE06's gap, without excitons, local fields, phonons or spin–orbit coupling", "program": "dft", "known_error": "We have no test on magnets, and in our tests on 54 other crystals with direct gaps over 1.2 eV, it missed the refractive index measured below the gap by 3% on average."}, "notes": ["Spin–orbit coupling, which is left out, narrows the band gap by an estimated 0.45 eV, and may move the onsets by as much.", "The onsets share the error of HSE06's gap. We have no test on such magnets, and in our tests on four magnetic dioxides of actinides HSE06 missed the measured gap by 0.3 eV on average.", "The remaining notes are on the crystal's structure and ground state.", "Nearly all the compounds of Cm from which the hull is built are copies of like elements' compounds, so a missing competing phase is likelier than usual.", "The gap of a halide in r²SCAN+rVV10 is typically 25 to 35% too narrow, by our tests.", "With spin–orbit coupling a gap in r²SCAN+rVV10 is usually too narrow, so it needn't be nearer the real one than the gap without.", "r²SCAN+rVV10 can choose the wrong magnetic order, or give one to a crystal that really has none."], "caution": "The crystal's structure or ground state is in some doubt; see the notes after the results.", "structure": {"cell": {"a": 12.618}, "sites": [["Cs", "8c", 0.25, 0.25, 0.25], ["K", "4a", 0, 0, 0], ["Cm", "4b", 0.5, 0.5, 0.5], ["I", "24e", 0.2588, 0, 0]], "relaxed_in": "r²SCAN+rVV10", "starting_structure": "a guess, made by putting other elements into another crystal's structure, with its cell estimated from like compounds, by learned potentials and a fit to DFT's volumes"}, "values": {"refractive_index_at_long_wavelengths": 1.79, "electronic_permittivity": 3.19, "refractive_index_at_589_nm": 1.83, "abbe_number": 26, "onset_of_direct_absorption_at_1_per_μm_eV": 4.42, "onset_above_band_gap_eV": 0.11, "onset_of_direct_absorption_at_10_per_μm_eV": 5.18, "direct_absorption_at_589_nm_per_μm": 0, "efficiency_of_an_ideal_solar_cell_0.5_μm_thick_by_direct_absorption_percent": 0.0}, "ground_state": {"method": "r²SCAN+rVV10", "program": "dft", "energy_above_hull_meV_per_atom": 54, "magnetic_order": "ferromagnetic", "kind_of_order_is_decided_in_this_method": false}, "notes_on_the_results": {"notes": ["Every transition is moved up by 1.26 eV, which makes the least direct gap 4.31 eV, as in HSE06. That is also its band gap.", "The transition across r²SCAN+rVV10's least direct gap, at Γ, is forbidden or nearly so: its Kane energy 2|p|²/m is under 0.01 eV. The first transition at that point whose mean Kane energy is 1 eV or more lies 0.73 eV higher.", "Up to 11 eV, the mean ε₂, smoothed by 0.1 eV, has 5 peaks, of which the lowest in energy and the most prominent are 0.62 at 4.7 eV, 5.6 at 7.7 eV, 5.1 at 8.8 eV and 4.2 at 9.6 eV.", "In a magnet one shift for all transitions is crude, and those within an ion's own shell, which colour many such crystals, are missing. If p, d or f levels of Cm and I form a band edge, spin–orbit coupling mixes them, which can brighten a weak or forbidden transition, though not one that parity forbids. r²SCAN+rVV10 misplaces the f levels of Cm, so the transitions from or to them are unreliable.", "The remaining notes are on the crystal's structure and ground state.", "The magnetic order is undecided, since the lowest states are too close to rank with confidence. The spins lie 8.9 Å or more apart and hardly couple, so they would be paramagnetic at all but the lowest temperatures."]}, "run_times": {"this_property": ["HSE06 single point with band energies (10 atoms, 16 k-points, bands at 2 k-points, spin-polarised): 2.7 min on 16 vCPUs (Intel Xeon).", "r²SCAN+rVV10 single point with independent-particle optics, 2 runs (10 atoms, 108 k-points, spin-polarised): 3.3 min (1 k-point for the optics, 43 empty bands) and 20 min (94 empty bands, k·p interpolation between the k-points) on 4 vCPUs (Intel Xeon).", "Together these used 2.3 vCPU-hours."]}}